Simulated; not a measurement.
{"formula": "VBr2", "space_group": "R-3m", "property": "band gap", "method": {"name": "HSE06, without phonons or spin–orbit coupling", "program": "dft", "known_error": "In our tests on 44 magnetic insulators of 3d metals, HSE06 missed the measured gap, mostly an edge of absorption, by 0.7 eV on average, and was usually too wide."}, "notes": ["Whether the gap is direct is judged in the zone of the magnetic cell, which is 4 times as large as the crystal's primitive cell and folds its bands.", "Excitations within a partly filled d shell can absorb light far below this gap.", "The remaining notes are on the crystal's structure and ground state.", "A non-collinear magnetic order, of which none was calculated, may be lower.", "r²SCAN+U+rVV10 can choose the wrong magnetic order, or give one to a crystal that really has none."], "caution": "The crystal's structure or ground state is in some doubt; see the notes after the results.", "values": {"band_gap_eV": 4.01, "gap_type": "direct", "least_direct_gap_eV": 4.01, "sizes_of_the_largest_moments_within_atomic_spheres_μB": {"V": 2.58}}, "structure": {"cell": {"a": 3.772, "c": 18.752}, "sites": [["V", "3a", 0, 0, 0], ["Br", "6c", 0, 0, 0.2531]], "relaxed_in": "r²SCAN+U+rVV10 (U = 1 eV on V)", "starting_structure": "a guess, made by putting other elements into another crystal's structure, and relaxing or resizing it with learned potentials"}, "ground_state": {"method": "r²SCAN+U+rVV10", "program": "dft", "energy_above_hull_meV_per_atom": 0, "band_gap_eV": 3.0, "magnetic_order": "antiferromagnetic"}, "notes_on_the_results": {"notes": ["The remaining notes are on the crystal's structure and ground state.", "In its magnetic order, a distortion strains the crystal by up to 0.4% and shifts atoms by up to 0.03 Å, which is averaged out in the structure that is given."]}, "run_times": {"this_property": ["HSE06 single point with band energies (12 atoms, 24 k-points, bands at 9 k-points, spin-polarised): 73 s on 16 vCPUs (Intel Xeon)."]}}